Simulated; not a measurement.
{"formula": "Ba3ScTe2O9", "space_group": "P-3m1", "property": "plasma frequency and Fermi velocity", "method": {"name": "r²SCAN", "program": "The DFT code and BoltzTraP2 26.3.1", "known_error": "In our tests on 28 metals, its plasma frequencies missed the measured ones by 13% in the median and were mostly too high, most of all in the magnets Fe and FeSn, at 1.7 and 2.6 times the measured."}, "notes": ["BoltzTraP2 interpolated the bands from 101 irreducible k-points. The sums over the Fermi surface are at 300 K, without spin–orbit coupling. The plasma frequency is Drude's, unscreened. All electrons are taken to have one mean free path λ, which isn't calculated. Correlations that make electrons heavier are left out."], "caution": "The crystal's structure or ground state is in some doubt; see the notes after the results.", "structure": {"cell": {"a": 5.949, "c": 7.311}, "sites": [["Ba", "1a", 0, 0, 0], ["Ba", "2d", "1/3", "2/3", 0.3289], ["Sc", "1b", 0, 0, 0.5], ["Te", "2d", "1/3", "2/3", 0.8217], ["O", "3e", 0.5, 0, 0], ["O", "6i", 0.1696, 0.8304, 0.6631]], "relaxed_in": "r²SCAN", "starting_structure": "a calculated one from the Alexandria database"}, "values": {"plasma_frequency_eV": 2.02, "rms_fermi_velocity_1e5_m_per_s": 4.46, "resistivity_times_mean_free_path_1e-16_ohm_m2": 54.5, "lowest_plasma_frequency_eV": 1.23, "highest_plasma_frequency_eV": 2.31, "resistivity_times_mean_free_path_along_best_axis_1e-16_ohm_m2": 42.2, "resistivity_times_mean_free_path_along_worst_axis_1e-16_ohm_m2": 130}, "ground_state": {"method": "r²SCAN", "program": "dft", "energy_above_hull_meV_per_atom": 116, "magnetic_order": "none"}, "notes_on_the_results": {"notes": ["The plasma frequency is 2.31 eV in the ab plane and 1.23 along c, with a root mean square of 2.02. On their own k-mesh, these sums have 0.12 states per eV and atom at the Fermi level.", "The resistivity times λ is 42.2 × 10⁻¹⁶ Ω m² in the ab plane and 130 along c, with a harmonic mean of 54.5.", "The remaining notes are on the crystal's structure and ground state.", "The ground state's Fermi level lies about 1.2 eV below a gap of about 0.8 eV, with 1 hole between them for every 15 atoms.", "By the formula's charges, its Te has a partly filled s shell, so in the real crystal those ions may split into two valences and open a gap. In our tests BaBiO₃, SrBiO₃ and BiO₂ were metals with one Bi site, but had gaps in lower forms with two."]}, "run_times": {"this_property": ["r²SCAN single point with band energies, 3 runs (15 atoms, 288 k-points): from 13 s (bands at 55 k-points) to 37 s (bands at 320 k-points) on 16 vCPUs (Intel Xeon), summing to 73 s.", "BoltzTraP2, band interpolation and Boltzmann transport, 2 runs (15 atoms, 1 band): 2 s (55 irreducible k-points) and 2 s (101 irreducible k-points) on 4 vCPUs (Intel Xeon).", "Together these used 20 vCPU-minutes."]}}